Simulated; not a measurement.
{"material": "amorphous SiO₂/largely crystalline HfO₂ with an oxide layer of 75% Lu and 25% W", "family": "dipole layers between amorphous silica and largely crystalline hafnia", "design": {"dopant": "W", "codopant": "Lu", "share": 75}, "added_cations_1e14_per_cm2": {"Lu": 5.44, "W": 1.81}, "method": "Learned potentials made this structure. NEP89 quenched the two films, and PET-MAD relaxed them, and then, with every mass set to 25 u, melted the middle of the stack at 5000 K, held it at 3200 K for 4.5 ps, cooled it to 1400 K in 9 ps and then to 100 K, and relaxed it. r²SCAN at 500 eV (PAW, Γ point, dipole correction) then relaxed it for up to 12 steps, towards 0.12 eV/Å. Atoms tagged 0 stayed where the potentials put them, and those tagged 2 moved as one body. The undoped stacks' and crystalline oxides' values were calculated beforehand in the DFT code, with the same PAW files. A threshold shift is the vacuum step of a blank, which is the same stack with a layer of HfO₂, less this stack's.", "check_against_measurements": "This method missed its check: for six elements, differences between mean shifts were 0.32 V off, where 0.25 was allowed and predicting no change gives 0.44. That supports a large change's direction, and not its size. The other quantities are unchecked. No measured shift was compared for Lu. No measured shift was compared for W.", "limits": "There is no silicon channel, gate metal or fixed charge, and the layer was put at the interface by hand. The potentials have no explicit long-range electrostatics. PET-MAD's energies favour large dipoles more than r²SCAN's do, so it probably exaggerates differences between layers. The slab's free faces can set its gap. The melt's height is fixed by an assumed volume for each oxide, which the added thickness mostly repeats.", "note": "This is one small glass. Its step scatters from glass to glass by 0.6 to 1.2 V, depending on the layer, so only the mean of many is a prediction. A state's shares are as the DFT code divides it among the atoms, and another division would give other shares.", "zero_of_the_shifts": "The blank only adds HfO₂ to HfO₂, which should shift nothing, yet its vacuum step lies 0.26 ± 0.05 V from that of the stack with no layer, for an unknown cause. So the zero of these shifts is unsure by about that much, and those from the blank were mostly more negative than the measured ones. This layer's mean shift is negative from the blank and positive from the stack with no layer, so the calculation doesn't show which way it moves a threshold.", "threshold_shift_of_all_cells_V": {"mean": -0.104, "standard_error": 0.07, "cells": 127, "mean_from_the_stack_with_no_layer": 0.164}, "r2SCAN": {"vacuum_step_hafnia_less_silica_eV": -1.721, "slab_gap_eV": 3.382, "highest_filled_state_shares": {"O": 0.93, "Si": 0.0, "Hf": 0.04, "Lu": 0.02, "W": 0.0}, "lowest_empty_state_shares": {"O": 0.39, "Si": 0.02, "Hf": 0.0, "Lu": 0.01, "W": 0.58}, "threshold_shift_V": 0.031, "largest_force_left_eV_per_angstrom": 0.19, "dopants": {"Lu": {"effective_coordination_number": 5.42, "oxygen_bond_angstrom": 2.225, "share_of_its_oxygens_on_Si": 0.37, "share_of_its_oxygens_on_Hf": 0.52}, "W": {"effective_coordination_number": 4.05, "oxygen_bond_angstrom": 1.809, "share_of_its_oxygens_on_Si": 0.33, "share_of_its_oxygens_on_Hf": 0.11}}, "Si_O_Si_bridges": 42, "oxygens_on_one_Si": 12, "O_O_bonds": 0}, "structure_from_the_learned_potentials": {"cell_angstrom": [10.5, 10.5, 29.0], "elements": "O O O O O O O O O Si O O Si Si O Si Si Si O O O O O O O Si O O O O O Si O O O O O O O O O O Si Si Si O Si O O O Si O O O Si Si O O Si Si Si O Si O Si Si O O Si O Si Si O Hf O O O O O O O Hf Hf O O O Hf Hf O Hf O O O Hf Hf O Hf O O O Hf O O O O O O Hf O O O O Hf O O Hf O Hf Hf O O O O Hf O Hf O O O O O Hf O Hf Hf O Hf Hf O Hf O Hf O O O O O O Lu O Lu O O Lu O W O Lu O O O O Lu W Lu O O", "tags": "10010001001010111010110111011000110111100011001000000010111011111011000022212112122111212112221111111212121121222111112212211211122222122122212211111111111111111111111", "positions_angstrom": [[4.293, 1.321, 9.112], [7.977, 2.748, 6.645], [0.426, 9.484, 7.227], [1.685, 1.721, 12.849], [2.584, 2.646, 5.517], [4.185, 0.449, 5.978], [9.515, 9.741, 5.04], [1.742, 5.861, 9.746], [2.039, 4.202, 7.543], [7.746, 1.691, 7.84], [10.104, 9.8, 12.247], [6.371, 1.012, 7.383], [2.724, 0.828, 9.156], [0.568, 9.525, 5.6], [3.977, 2.456, 12.293], [5.373, 5.258, 9.483], [1.398, 5.33, 11.257], [9.56, 9.828, 8.015], [5.995, 10.373, 10.252], [1.297, 8.131, 5.103], [8.541, 6.108, 9.912], [3.216, 9.773, 9.539], [8.597, 4.931, 5.403], [8.01, 8.269, 11.25], [7.445, 2.064, 9.377], [3.033, 2.322, 13.58], [0.085, 3.268, 6.015], [5.579, 4.317, 13.223], [4.119, 2.596, 20.006], [8.351, 9.051, 7.259], [9.152, 0.88, 7.845], [5.559, 10.349, 6.636], [1.566, 3.721, 11.06], [10.489, 5.667, 11.916], [2.138, 6.81, 7.279], [1.6, 1.297, 10.188], [9.69, 9.43, 9.577], [6.425, 2.234, 11.721], [2.76, 3.812, 14.274], [9.245, 4.48, 7.987], [2.243, 1.184, 7.669], [7.773, 6.522, 7.354], [7.531, 6.728, 11.023], [2.452, 5.437, 14.033], [9.147, 3.828, 6.479], [1.614, 5.299, 5.22], [5.281, 3.37, 11.981], [8.038, 7.598, 5.017], [1.598, 0.23, 5.267], [6.657, 4.666, 8.614], [1.607, 3.85, 6.025], [4.051, 5.562, 8.537], [10.165, 6.702, 6.383], [6.602, 9.758, 5.496], [6.929, 1.179, 10.634], [1.216, 6.734, 5.944], [3.508, 1.474, 14.828], [7.637, 5.994, 12.444], [4.779, 10.21, 9.209], [2.69, 1.112, 6.1], [9.801, 2.937, 15.846], [2.512, 5.743, 12.425], [9.001, 9.509, 11.039], [6.021, 6.557, 10.324], [1.122, 2.244, 11.394], [8.066, 5.465, 8.535], [4.963, 4.166, 10.598], [8.179, 0.383, 11.258], [8.619, 6.443, 5.981], [5.19, 9.317, 7.868], [2.451, 5.576, 8.291], [8.099, 9.102, 5.647], [5.545, 3.889, 22.165], [4.076, 7.39, 23.553], [2.78, 2.143, 23.928], [9.523, 8.677, 19.883], [5.222, 9.139, 23.978], [7.017, 9.119, 20.342], [4.041, 5.216, 19.549], [8.075, 3.891, 21.975], [5.833, 5.822, 16.331], [6.662, 5.639, 22.456], [1.411, 2.142, 22.453], [1.637, 2.017, 20.318], [2.054, 7.101, 17.962], [6.833, 2.497, 20.215], [1.412, 9.141, 22.45], [0.606, 1.865, 18.483], [10.473, 2.139, 23.979], [5.571, 3.934, 19.37], [8.292, 0.473, 14.004], [2.781, 9.144, 23.925], [2.779, 5.645, 23.926], [4.075, 0.389, 23.555], [8.552, 3.813, 19.97], [8.013, 6.128, 14.977], [2.467, 4.017, 19.931], [6.143, 0.676, 15.57], [7.201, 7.372, 18.23], [6.812, 5.46, 20.354], [5.772, 9.039, 18.711], [2.825, 7.391, 21.968], [7.616, 10.362, 18.131], [5.22, 5.639, 23.978], [0.824, 3.906, 18.7], [8.03, 5.642, 23.932], [0.805, 2.638, 16.462], [7.851, 5.884, 16.937], [0.295, 3.892, 22.166], [4.258, 9.228, 20.107], [0.296, 7.392, 22.165], [10.474, 9.141, 23.978], [9.326, 7.391, 23.558], [10.269, 10.5, 18.35], [5.079, 8.721, 16.483], [8.307, 7.051, 19.897], [4.574, 7.399, 18.482], [3.072, 7.413, 19.859], [4.074, 3.889, 23.556], [8.076, 0.391, 21.973], [1.711, 8.932, 19.982], [8.032, 2.143, 23.933], [8.077, 7.39, 21.974], [3.997, 6.393, 16.808], [1.729, 5.812, 20.422], [6.663, 2.141, 22.458], [2.493, 1.214, 18.067], [9.411, 1.979, 19.732], [9.671, 6.705, 17.908], [2.825, 0.391, 21.969], [5.547, 0.391, 22.166], [9.328, 0.39, 23.557], [0.297, 0.391, 22.162], [1.411, 5.643, 22.452], [3.499, 0.678, 19.776], [5.222, 2.14, 23.983], [6.663, 9.141, 22.455], [8.648, 10.484, 19.82], [5.549, 7.39, 22.165], [9.325, 3.89, 23.56], [8.031, 9.143, 23.931], [0.436, 8.385, 18.335], [2.823, 3.891, 21.971], [10.473, 5.641, 23.98], [10.048, 2.067, 11.755], [0.27, 8.793, 16.482], [7.759, 8.802, 15.755], [2.91, 4.752, 16.985], [0.796, 5.383, 17.06], [9.457, 5.508, 20.238], [3.229, 2.636, 16.514], [0.272, 0.491, 14.705], [5.101, 0.459, 18.472], [6.67, 1.694, 17.393], [5.794, 8.483, 13.777], [9.82, 0.882, 13.283], [3.632, 6.339, 14.76], [9.485, 5.195, 13.67], [9.448, 4.475, 16.28], [8.831, 1.894, 16.631], [0.987, 5.649, 14.746], [9.667, 2.93, 14.213], [9.339, 10.218, 16.232], [6.176, 9.397, 15.253], [6.069, 6.153, 14.017], [5.117, 3.129, 17.55], [7.523, 4.181, 18.206]]}, "structure_after_r2SCAN": {"cell_angstrom": [10.5, 10.5, 29.0], "elements": "O O O O O O O O O Si O O Si Si O Si Si Si O O O O O O O Si O O O O O Si O O O O O O O O O O Si Si Si O Si O O O Si O O O Si Si O O Si Si Si O Si O Si Si O O Si O Si Si O Hf O O O O O O O Hf Hf O O O Hf Hf O Hf O O O Hf Hf O Hf O O O Hf O O O O O O Hf O O O O Hf O O Hf O Hf Hf O O O O Hf O Hf O O O O O Hf O Hf Hf O Hf Hf O Hf O Hf O O O O O O Lu O Lu O O Lu O W O Lu O O O O Lu W Lu O O", "tags": "10010001001010111010110111011000110111100011001000000010111011111011000022212112122111212112221111111212121121222111112212211211122222122122212211111111111111111111111", "positions_angstrom": [[4.253, 1.262, 9.149], [7.977, 2.748, 6.645], [0.426, 9.484, 7.227], [1.528, 1.596, 12.693], [2.584, 2.646, 5.517], [4.185, 0.449, 5.978], [9.515, 9.741, 5.04], [1.755, 5.834, 9.759], [2.039, 4.202, 7.543], [7.746, 1.691, 7.84], [10.107, 9.695, 12.148], [6.371, 1.012, 7.383], [2.692, 0.741, 9.134], [0.568, 9.525, 5.6], [3.866, 2.329, 12.158], [5.357, 5.224, 9.47], [1.359, 5.201, 11.216], [9.56, 9.828, 8.015], [5.963, 10.304, 10.257], [1.297, 8.131, 5.103], [8.518, 6.116, 9.909], [3.19, 9.692, 9.501], [8.597, 4.931, 5.403], [7.959, 8.202, 11.292], [7.424, 2.03, 9.384], [2.923, 2.056, 13.425], [0.085, 3.268, 6.015], [5.431, 4.169, 13.209], [3.988, 2.396, 19.691], [8.351, 9.051, 7.259], [9.152, 0.88, 7.845], [5.559, 10.349, 6.636], [1.489, 3.608, 10.889], [10.44, 5.527, 11.858], [2.138, 6.81, 7.279], [1.494, 1.147, 10.1], [9.648, 9.337, 9.544], [6.365, 2.145, 11.716], [2.656, 3.471, 14.27], [9.245, 4.48, 7.987], [2.243, 1.184, 7.669], [7.773, 6.522, 7.354], [7.461, 6.68, 11.002], [2.311, 5.093, 14.036], [9.147, 3.828, 6.479], [1.614, 5.299, 5.22], [5.186, 3.258, 11.927], [8.038, 7.598, 5.017], [1.598, 0.23, 5.267], [6.657, 4.666, 8.614], [1.607, 3.85, 6.025], [4.051, 5.562, 8.537], [10.165, 6.702, 6.383], [6.602, 9.758, 5.496], [6.899, 1.115, 10.615], [1.216, 6.734, 5.944], [3.37, 1.078, 14.582], [7.504, 5.85, 12.367], [4.75, 10.158, 9.217], [2.69, 1.112, 6.1], [9.665, 2.714, 15.653], [2.452, 5.464, 12.453], [8.964, 9.414, 10.999], [5.965, 6.54, 10.297], [0.992, 2.153, 11.235], [8.066, 5.465, 8.535], [4.944, 4.107, 10.564], [8.147, 0.292, 11.209], [8.619, 6.443, 5.981], [5.19, 9.317, 7.868], [2.451, 5.576, 8.291], [8.099, 9.102, 5.647], [5.438, 3.632, 21.837], [3.968, 7.132, 23.225], [2.672, 1.885, 23.6], [9.404, 8.424, 19.603], [5.114, 8.882, 23.65], [6.875, 8.866, 20.027], [3.982, 5.026, 19.118], [7.967, 3.633, 21.647], [5.721, 5.527, 16.192], [6.554, 5.382, 22.128], [1.303, 1.885, 22.125], [1.542, 1.792, 19.979], [1.886, 6.745, 17.709], [6.78, 2.207, 19.907], [1.305, 8.884, 22.122], [0.409, 1.55, 18.229], [10.366, 1.882, 23.651], [5.547, 3.678, 19.185], [8.246, 0.344, 13.835], [2.673, 8.886, 23.597], [2.671, 5.388, 23.599], [3.968, 0.132, 23.227], [8.657, 3.555, 19.663], [7.873, 6.03, 14.831], [2.321, 3.77, 19.48], [6.022, 0.657, 15.246], [7.059, 7.206, 17.92], [6.647, 5.271, 20.045], [5.638, 8.848, 18.359], [2.718, 7.134, 21.64], [7.46, 10.131, 17.812], [5.112, 5.381, 23.65], [0.217, 3.598, 18.638], [7.922, 5.385, 23.604], [0.656, 2.47, 16.294], [7.684, 5.648, 16.732], [0.188, 3.634, 21.838], [4.128, 9.009, 19.774], [0.189, 7.134, 21.837], [10.366, 8.884, 23.65], [9.218, 7.133, 23.23], [10.126, 10.199, 18.028], [5.036, 8.782, 16.277], [8.162, 6.82, 19.605], [4.386, 7.227, 18.097], [2.946, 7.222, 19.556], [3.966, 3.631, 23.228], [7.968, 0.133, 21.646], [1.569, 8.676, 19.69], [7.924, 1.885, 23.605], [7.969, 7.132, 21.646], [3.886, 5.682, 16.962], [1.651, 5.522, 20.08], [6.555, 1.884, 22.13], [2.304, 0.851, 17.799], [9.324, 1.589, 19.57], [9.496, 6.4, 17.754], [2.717, 0.134, 21.641], [5.44, 0.134, 21.838], [9.22, 0.132, 23.229], [0.189, 0.133, 21.834], [1.303, 5.385, 22.124], [3.386, 0.454, 19.492], [5.114, 1.882, 23.655], [6.556, 8.883, 22.127], [8.489, 10.203, 19.52], [5.442, 7.132, 21.837], [9.218, 3.633, 23.232], [7.923, 8.886, 23.603], [0.28, 8.085, 18.038], [2.715, 3.634, 21.644], [10.365, 5.384, 23.652], [9.931, 1.983, 11.586], [-0.003, 8.407, 16.188], [7.563, 8.698, 15.313], [2.519, 4.104, 17.304], [0.556, 5.045, 16.925], [9.305, 5.33, 20.113], [3.161, 2.184, 16.344], [0.201, 0.34, 14.588], [4.97, 0.317, 18.186], [6.576, 1.529, 17.129], [5.459, 8.308, 13.558], [9.779, 0.791, 13.147], [3.413, 5.88, 14.951], [9.324, 5.034, 13.545], [9.226, 4.238, 16.018], [8.74, 1.651, 16.451], [0.822, 5.283, 14.672], [9.564, 2.728, 14.024], [9.178, 9.95, 15.95], [5.981, 9.361, 14.916], [5.886, 6.037, 13.958], [5.016, 3.015, 17.274], [7.464, 3.9, 18.001]]}, "run_times": ["melt and quench of 2 cells with the learned potential PET-MAD, 64 runs (167 atoms): 3,317 to 6,830 s each on 4 vCPUs (AMD EPYC).", "r²SCAN relaxation, 128 runs (167 atoms): 148 to 882 s each on 16 vCPUs (AMD EPYC, Intel Xeon).", "HSE06 single point, 4 runs (167 atoms): 535 to 853 s each on 16 vCPUs (AMD EPYC, Intel Xeon)."]}